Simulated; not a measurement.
{"formula": "KCuZrTeSe2", "space_group": "Cmcm", "property": "effective masses", "method": {"name": "r²SCAN+rVV10 without spin–orbit coupling or phonons, as the bare bands' conductivity masses, averaged over each edge's carriers at 300 K", "program": "The DFT code and BoltzTraP2 26.3.1", "known_error": "Our tests don't cover masses that fail their checks, or that are from a gap under 0.1 eV."}, "notes": ["Carrier masses, by BoltzTraP2 on the DFT code's bands in r²SCAN+rVV10 without spin–orbit coupling, whose gap is 0.05 eV. They are averaged over the carriers in all of a band edge's valleys at 300 K, with one relaxation time. The figures in these notes are only a guide, and aren't given as values.", "The remaining notes are on the crystal's structure and ground state.", "r²SCAN+rVV10 puts Cu's and Ag's filled d levels too high, so such a compound's gap is typically 0.6 to 1.1 eV too narrow, and can close."], "caution": "Some of these results are doubtful; see the notes after them.", "values": {"electron_mass_mₑ": null, "hole_mass_mₑ": null}, "structure": {"cell": {"a": 3.939, "b": 15.165, "c": 10.554}, "sites": [["K", "4c", 0, 0.2296, 0.25], ["Cu", "4c", 0, 0.5266, 0.25], ["Zr", "4a", 0, 0, 0], ["Te", "4c", 0, 0.9162, 0.25], ["Se", "8f", 0, 0.3842, 0.5616]], "relaxed_in": "r²SCAN+rVV10", "starting_structure": "a calculated one from the Open Quantum Materials Database"}, "ground_state": {"method": "r²SCAN+rVV10", "program": "dft", "energy_above_hull_meV_per_atom": 17, "magnetic_order": "none"}, "notes_on_the_results": {"notes": ["Electrons, whose edge lies at Γ: 0.22 mₑ along a, 5.03 along c and 6.01 along b, with a harmonic mean of 0.61. Their density-of-states mass, with all bands and valleys, is 1.43 mₑ. At the edge's own wavevector, the next band lies 0.15 eV higher. Among the states within 0.1 eV of the edge, that vertical distance falls to zero.", "Holes, whose edge lies at Γ: 0.12 mₑ along a, 0.34 along c and 32.3 along b, with a harmonic mean of 0.27. Their density-of-states mass, with all bands and valleys, is 0.72 mₑ. At the edge's own wavevector, the next band lies 0.42 eV lower. Among the states within 0.1 eV of the edge, that vertical distance falls to about 0.35 eV.", "With a gap under 0.1 eV the masses are unsure, since a slight error in the levels could close it, or change a light mass greatly.", "The remaining notes are on the crystal's structure and ground state.", "Spin–orbit coupling takes the ground state's density of states at the Fermi level from 0.00 to 0.04 per eV per atom."]}, "run_times": {"this_property": ["r²SCAN+rVV10 single point with band energies, 6 runs (12 atoms, 144 k-points): from 14 s (bands at 155 k-points) to 23 s (bands at 249 k-points) on 16 vCPUs, summing to 1.9 min.", "BoltzTraP2, band interpolation and Boltzmann transport (12 atoms, 4 bands, 680 irreducible k-points): 15 s on 4 vCPUs (AMD EPYC).", "Together these used 31 vCPU-minutes."]}}